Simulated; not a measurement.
{"formula": "Sr2RhZn3Sn4", "space_group": "P-4m2", "property": "Mössbauer parameters", "of": {"nucleus": "119Sn"}, "method": {"name": "r²SCAN", "program": "dft", "known_error": "In our tests its isomer shifts missed 27 measured ones by 0.12 mm/s on average, and its splittings were typically a quarter off, and too large for tin(II)."}, "notes": ["The parameters are for atoms at rest. Velocities are for the γ ray of 23.87 keV. The splitting has the sign of eQVzz, for the excited level's tabulated quadrupole moment Q of −132 mb (Stone, IAEA, INDC(NDS)-0833, 2021). A site's number counts its element's sites in the structure's order.", "The isomer shift is against CaSnO₃ or SnO₂, from the density at the nucleus by a straight line that is fitted to the measured shifts of 27 sites. How well it ranks similar crystals hasn't been tested.", "Spin–orbit coupling is left out, which can move the gradients at and beside Sn. In our tests it moved some heavy elements' by next to nothing, and Bi's in Bi₂Se₃ by over half."], "structure": {"cell": {"a": 4.63, "c": 11.092}, "sites": [["Sr", "2g", 0, 0.5, 0.2392], ["Rh", "1a", 0, 0, 0], ["Zn", "1b", 0.5, 0.5, 0], ["Zn", "2g", 0, 0.5, 0.6399], ["Sn", "1c", 0.5, 0.5, 0.5], ["Sn", "1d", 0, 0, 0.5], ["Sn", "2g", 0, 0.5, 0.8787]], "relaxed_in": "r²SCAN", "starting_structure": "a calculated one from the Alexandria database"}, "values": {"sites": {"Sn1": {"isomer_shift_mm_per_s": 2.28, "quadrupole_splitting_mm_per_s": 1.37, "Vzz_1e21_V_per_m2": -16.5, "asymmetry": 0, "Vzz_axis": "along c"}, "Sn2": {"isomer_shift_mm_per_s": 2.29, "quadrupole_splitting_mm_per_s": 1.22, "Vzz_1e21_V_per_m2": -14.7, "asymmetry": 0, "Vzz_axis": "along c"}, "Sn3": {"isomer_shift_mm_per_s": 1.72, "quadrupole_splitting_mm_per_s": 0.56, "Vzz_1e21_V_per_m2": -6.73, "asymmetry": 0.18, "Vzz_axis": "at right angles to c"}}, "mean_isomer_shift_mm_per_s": 2.0}, "ground_state": {"method": "r²SCAN", "program": "dft", "energy_above_hull_meV_per_atom": 94, "magnetic_order": "none"}, "notes_on_the_results": {"notes": ["By Löwdin's projections, Sn1's valence shell holds 1.59 s and 3.11 p electrons, of which the p orbital along the axis of Vzz holds 1.24 electrons, and the two across it 0.94 each on average; Sn2's valence shell holds 1.59 s and 3.10 p electrons, of which the p orbital along the axis of Vzz holds 1.21 electrons, and the two across it 0.94 each on average; Sn3's valence shell holds 1.43 s and 3.29 p electrons, of which the p orbital along the axis of Vzz holds 1.05 electrons, and the two across it 1.12 each on average. These counts move charge from anions to cations, so they compare only between sites with like neighbours, and to about 0.03 electron. In our tests such counts followed large changes of a gradient, but not always those of about 10%. In a few test crystals an s electron was worth about +3.6 mm/s of shift, and a p electron −0.4."]}, "run_times": {"this_property": ["r²SCAN single point with electric field gradients (10 atoms, 1,620 k-points): 30 s on 16 vCPUs (AMD EPYC).", "r²SCAN single point with electric field gradients (10 atoms, 768 k-points): 41 s on 4 vCPUs (AMD EPYC).", "r²SCAN single point (10 atoms, 384 k-points): 53 s on 4 vCPUs (AMD EPYC).", "Together these used 14 vCPU-minutes."]}}